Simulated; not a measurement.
{"property": "adsorption energy", "adsorbate": "H2S", "adsorbate_name": "hydrogen sulfide", "adsorbate_formula": "H2S", "surface": "bare θ-TaN(0001), ending in Ta", "series": ["Adsorption of the hydrides of Si, P, S and Cl on bare θ-TaN(0001), ending in Ta, changing the element", "Adsorption of H2S and the thiols, RSH, on bare θ-TaN(0001), ending in Ta, changing the group R", "Adsorption of H2S on the bare close-packed faces of TiN, TaN and WC, changing the compound"], "definition": "The energy of the slab with one adsorbate, less those of the relaxed clean slab and the free adsorbate, so that a negative one means binding. It has no zero-point, thermal or spin–orbit term.", "method": "Plane-wave PAW DFT, with a dipole correction and Gaussian smearing of 0.2 eV, extrapolated to none. r²SCAN+rVV10 relaxed the slabs at a cutoff of 570 eV with a shifted 2×2 mesh, and their energies are single points with a shifted 3×3 mesh. rev-vdW-DF2, vdW-DF2 and RPBE each relaxed the lowest structure and its references again, with no search of its own (so a looser form may be lower in it) and with the slab scaled to its own lattice, at 510 eV (570 for vdW-DF2). The free adsorbate is in a box, at Γ with 0.01 eV of smearing. The DFT code's cutoffs are the middle of a smooth edge, and its single points have its search for lower electronic states. The slab's runs have no spin.", "slab": "The slab was cut from the bulk crystal, with 7 atomic layers, and Ta outermost on both sides. The lowest 3 are held at the bulk's places. Its cell has 48 Ta and 36 N, and one adsorbate on one side, which is 1.12 per nm².", "search": "The learned potential PET-MAD with D3 and another learned potential proposed poses from 208 starts and 24 further moves. DFT took a few steps in 10 trials, and went on to relax 3. The search was for the whole molecule, and didn't look for its reactions, whose products may lie much lower. Starts were put in contact, so a barrier may lie between the gas and a structure here.", "known_errors": "Against 5 measured energies of small molecules on RuO₂, IrO₂ and TiN, r²SCAN+rVV10 failed our check. It missed them by 0.47 eV on average (41% of their mean), mostly binding too strongly. The other methods' errors in the energies were 31% in rev-vdW-DF2, 17% in vdW-DF2 and 36% in RPBE. None of those adsorbates had S. Against the RPA on its own structures, on Cu, Ru, Mo and TiN, r²SCAN+rVV10 bound molecules more strongly by 0.42 eV on average (44%, in 38 cases), and atoms and radicals by 0.45 eV (12%, in 17). rev-vdW-DF2 did so by 21% and 13%. In 70 random cases, two searches that were at least as thorough as this one differed by over 0.05 eV in five (by up to 1.2 eV, or about 50%), and in a sixth only one of them found a minimum with the molecule whole. So a lower structure is missed in a few per cent or more. In 25 cases, 1.3 to 2 times the area moved the energy by 0.02 eV on average (1%), and 0.19 at most. On ten metallic faces two more held layers moved CO's and O's energies by 0.06 eV on average (2%), and by 0.13 at most.", "notes": ["θ-TaN has the structure of WC, and isn't the usual hexagonal phase, ε. Barrier films are mostly cubic or amorphous.", "The energies here count from a higher, metastable form."], "adsorption_energy_eV": {"r²SCAN+rVV10": -1.82, "rev-vdW-DF2": -1.57, "vdW-DF2": -0.95, "RPBE": -1.03}, "agreement": "The 4 functionals agree on the sign. They span 0.87 eV, or 48% of r²SCAN+rVV10's value.", "lower_product_from_another_start": {"about": "So in r²SCAN+rVV10 the whole adsorbate is at best metastable. The barrier to this wasn't calculated and may be high, and other products may lie lower.", "binding": "It is split into S (bonded to the surface's Ta) and 2 × H (bonded to the surface's Ta). Within the adsorbate 2 S–H bonds opened.", "energy_from_the_same_zero_eV": {"r²SCAN+rVV10": -6.86, "rev-vdW-DF2": -6.35, "vdW-DF2": -5.62, "RPBE": -5.66}}, "log10_of_the_desorption_rate_per_s": {"about": "Only an estimate, which takes the binding energy for the barrier. Its prefactor of 1e15 per second is assumed, and could be off by two or three powers of ten. Each 0.1 eV of error in the energy is about another, and r²SCAN+rVV10 mostly binds too strongly, so the true rate is probably higher, and may lie outside the range. A reaction may come first.", "150 °C": {"r²SCAN+rVV10": -7, "range_over_the_functionals": [-7, 4]}, "300 °C": {"r²SCAN+rVV10": -1, "range_over_the_functionals": [-1, 7]}}, "in_r²SCAN+rVV10": {"geometry": {"about": "A bond here is a distance within 0.4 Å of the sum of two covalent radii, or 0.3 Å with H.", "binding": "Its S is bonded to 2 Ta of the surface.", "bonds_to_the_surface": {"adsorbate S (which had bonds to 2 H) to surface Ta (which had 3 N among its neighbours)": {"ang": [2.47, 2.47], "bond_index_ICOBI": [0.52, 0.52]}}, "height_of_its_lowest_S_over_the_outermost_Ta_ang": 1.99, "its_most_changed_bonds_free_and_adsorbed_ang": {"S–H": [[1.341, 1.374], [1.341, 1.364]]}, "angles_free_and_adsorbed_deg": {"at its bonded S": [[91.9], [91.8]]}, "largest_move_in_the_slab_but_for_H_ang": {"Ta": 0.05}, "shortest_distance_to_its_periodic_images_ang": 8.18}, "parts_of_the_energy_eV": {"straining_the_slab": 0.06, "straining_the_adsorbate": 0.02, "joining_the_two_in_those_shapes": -1.9}, "rVV10's_term_within_the_whole_eV": -0.24, "bader_charges_e": {"net_on_the_adsorbate's_atoms": -0.41, "at_its_closest_bonds_before_and_after": {"adsorbate S (which had bonds to 2 H)": [0.06, -0.38], "surface Ta (which had 3 N among its neighbours)": [0.79, 0.93]}}, "dipole_of_the_free_adsorbate_debye": 1.01, "work_function_clean_and_covered_eV": [5.23, 4.44], "d_band_centre_of_the_clean_site_from_the_fermi_level_eV": {"Ta": 1.42}, "vibrations": {"about": "Harmonic and unscaled. The slab is fixed but for atoms bonded to the adsorbate (unless 6.5 or more times as heavy as their partner), so some modes are partly the slab's. The zero-point change is with all of it fixed. The adsorbed list has only modes with over 12% of their kinetic energy on the adsorbate. Modes against the surface are rough, and those under 100 cm⁻¹ aren't listed.", "free_per_cm": [2717, 2702, 1202], "adsorbed_per_cm": [2422, 2302, 1305, 606, 599, 509, 318, 242, 146, 124], "change_of_zero_point_energy_on_adsorption_eV": 0.11}, "structure": {"about": "In Å, from the slab's nearest atom, with z along the outward normal.", "cell_ang": [[10.15, 0.0, 0.0], [-5.075, 8.79, 0.0], [0.0, 0.0, 26.0]], "adsorbate": ["S -1.24 0.83 1.96", "H -0.74 1.70 2.90", "H -1.72 0.00 2.93"], "nearest_atoms_of_the_slab": ["Ta 0.00 0.00 0.00", "Ta -2.59 1.49 0.00", "Ta -0.02 2.95 -0.04", "Ta -2.59 -1.50 -0.03", "N -1.72 0.01 -1.48", "N 0.82 1.48 -1.49", "N -1.72 2.94 -1.49", "Ta 2.53 1.48 -0.03", "Ta -2.57 4.43 -0.03", "Ta -0.03 -2.92 -0.03"]}}, "as_the_other_functionals_relaxed_it": {"rev-vdW-DF2": {"lattice_longer_by_percent": 0.3, "bond_from_its_S_to_Ta_ang": 2.48}, "vdW-DF2": {"lattice_longer_by_percent": 2.7, "bond_from_its_S_to_Ta_ang": 2.56}, "RPBE": {"lattice_longer_by_percent": 1.2, "bond_from_its_S_to_Ta_ang": 2.5}}, "orbital_levels_from_the_vacuum_eV": {"about": "An empty level within 1.2 eV of the vacuum is left out.", "r²SCAN+rVV10": {"free_adsorbate": {"highest_filled": -6.54}}}, "runs_below": "They are those on the slab with its adsorbate, and any that ran out of memory. The references' had like inputs, and are left out with their warnings. The first steps were stopped after six on purpose, which the DFT code can call a failure.", "run_times": ["relaxations with a learned potential, and not DFT (87 atoms): 33 s on one shared H100.", "search for poses with the learned potential PET-MAD-S 1.6.0 and D3 (87 atoms): 351 s on 16 vCPUs (Intel Xeon).", "r²SCAN+rVV10 first steps from several poses in the DFT code, 3 runs (87 atoms): 260 to 1,365 s each on 8 vCPUs (AMD EPYC).", "r²SCAN+rVV10 relaxation, 2 runs (87 atoms): 176 to 376 s each on 8 vCPUs (AMD EPYC).", "r²SCAN+rVV10 forces at displaced structures, for vibrations, in the DFT code (87 atoms): 1,975 s on 8 vCPUs (AMD EPYC).", "run in the DFT code that needed more memory, 2 runs: 405 to 759 s each on 8 vCPUs (AMD EPYC).", "r²SCAN+rVV10 single point (87 atoms): 642 s on 16 vCPUs (AMD EPYC).", "r²SCAN+rVV10 single point (87 atoms): 435 s on 8 vCPUs (AMD EPYC).", "rev-vdW-DF2 relaxation, 2 runs (87 atoms): 84 to 134 s each on 8 vCPUs (AMD EPYC).", "rev-vdW-DF2 single point, 2 runs (87 atoms): 88 to 140 s each on 8 vCPUs (AMD EPYC).", "vdW-DF2 relaxation, 2 runs (87 atoms): 152 to 188 s each on 8 vCPUs (AMD EPYC, Intel Xeon).", "vdW-DF2 single point, 2 runs (87 atoms): 107 to 117 s each on 8 vCPUs (AMD EPYC).", "RPBE relaxation, 2 runs (87 atoms): 116 to 201 s each on 8 vCPUs (AMD EPYC).", "RPBE single point, 2 runs (87 atoms): 102 s each on 8 vCPUs (AMD EPYC)."]}